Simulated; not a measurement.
{"formula": "Pd6AlSe2", "space_group": "I4mm", "property": "optical response and colour of a metal", "method": {"name": "r²SCAN", "program": "dft", "known_error": "In our tests on 21 metals, its reflectance near 633 nm missed the measured one by 4 percentage points in the median, but by 19 to 28 in copper, TiN and AuAl₂, and in an earlier test by 38 in VN."}, "notes": ["The spectrum is that of independent particles, without local fields or spin–orbit coupling. The free electrons' damping isn't calculated, but taken as 0.1 eV. The transitions between bands are smeared by 0.1 eV, and their lifetimes, which would smooth peaks and dips, are left out.", "A reflectance is a flat surface's at normal incidence, and the colour is that of its mirror reflection in daylight. They and ε are means over polarisations. The film is free-standing and has that mean ε, and the sunlight is AM1.5G. The sphere is far smaller than the wavelength, and a value for a range is a mean over photon energy.", "The lowest plasmon is taken as the first energy at which ε₁ rises through zero with an ε₂ under 2, or under 5 if that zero is sharp. The strongest peak of energy loss can lie far higher. Over 8 eV ε₁ often grazes zero, so the plasmon can be many eV wide, and another zero could have counted. Its energy hasn't been tested against measurement."], "structure": {"cell": {"a": 3.925, "c": 19.82}, "sites": [["Pd", "2a", 0, 0, 0], ["Pd", "2a", 0, 0, 0.2945], ["Pd", "4b", 0, 0.5, 0.0952], ["Pd", "4b", 0, 0.5, 0.4047], ["Al", "2a", 0, 0, 0.4981], ["Se", "2a", 0, 0, 0.1722], ["Se", "2a", 0, 0, 0.8176]], "relaxed_in": "r²SCAN", "starting_structure": "a calculated one, made by putting other elements into a structure from the Materials Project or the Crystallography Open Database and relaxing it with the learned potential PET-OMat"}, "values": {"unscreened_plasma_energy_of_free_electrons_eV": 2.89, "least_unscreened_plasma_energy_over_polarisations_eV": 2.07, "polarisation_of_plasmon_and_onset": "across c", "lowest_plasmon_eV": 14.87, "interband_onset_eV": null, "reflectance_percent": {"450 nm": 60, "550 nm": 64, "633 nm": 66, "650 nm": 66}, "permittivity_at_633_nm": {"ε1": -9.7, "ε2": 24}, "interband_ε2": {"0.5 eV": 49, "0.75 eV": 38, "1 eV": 45, "1.25 eV": 40, "1.5 eV": 38, "2 eV": 23, "3 eV": 8.7, "5 eV": 3.8}, "plasmonic_quality_−ε1/ε2_at_633_nm": 0.4, "colour_CIELAB": {"L*": 84, "a*": 0, "b*": 4, "C*": 4}, "sunlight_absorbed_by_an_opaque_piece_percent": 37, "daylight_through_a_10_nm_film_percent": 23, "width_of_hyperbolic_range_eV": 0.0, "absorption_of_a_small_sphere_in_water_um2_per_um3": {"400 to 700 nm": 19, "700 to 1350 nm": 3.5}, "mean_interband_ε2_from_800_to_2500_nm": 43}, "ground_state": {"method": "r²SCAN", "program": "dft", "energy_above_hull_meV_per_atom": 28, "magnetic_order": "none"}, "notes_on_the_results": {"notes": ["The free electrons' plasma energy is 2.89 eV (3.2 across c and 2.1 along c). The plasmon is given for light polarised across c, where the crystal conducts best. That polarisation's ε₁ first rises through zero at 0.72 eV, but with an ε₂ of 41 that is too damped to count as a plasmon. The lowest zero that is sharp, or has little loss, is the plasmon at 14.87 eV.", "Up to 8 eV, the mean ε₂ of the transitions between bands has a local peak of 4.9 at 5.8 eV. For light polarised across c, the ε₂ of the transitions between bands is already over 1 at 0.3 eV, the lowest energy that is looked at, so no onset is given. A clear window, in which it stays under 1 just above the plasmon, is looked for only where the plasmon lies under 5 eV.", "Between 0.5 and 5 eV, a small sphere of it in water absorbs with its most prominent peak at 4.08 eV, where its cross-section for each volume is 74 μm² per μm³ and ε is −1.5 + 4.9i for the polarisation that absorbs most. The sphere's plasmon needs ε₁ near −3.5 and a small ε₂.", "From 4.28 eV to 4.88 eV, ε₁ is negative for one polarisation and positive for another, and that is the widest of several such stretches. But to count as hyperbolic it has to be larger in size than ε₂ in both, and no such range is 0.05 eV wide. Within that stretch it comes nearest at 4.49 eV, where ε is −0.91 + 4.3i across c and 0.92 + 4.3i along c."]}, "run_times": {"this_property": ["r²SCAN single point with independent-particle optics (9 atoms, 512 k-points, 150 bands, k·p interpolation between the k-points): 3.5 min on 4 vCPUs (Intel Xeon)."]}}